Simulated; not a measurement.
{"material": "amorphous SiO₂/largely crystalline HfO₂ with an oxide layer of 75% Ti and 25% Be", "family": "dipole layers between amorphous silica and largely crystalline hafnia", "design": {"dopant": "Ti", "codopant": "Be", "share": 25}, "added_cations_1e14_per_cm2": {"Be": 1.81, "Ti": 5.44}, "method": "Learned potentials made this structure. NEP89 quenched the two films, and PET-MAD relaxed them, and then, with every mass set to 25 u, melted the middle of the stack at 5000 K, held it at 3200 K for 4.5 ps, cooled it to 1400 K in 9 ps and then to 100 K, and relaxed it. r²SCAN at 500 eV (PAW, Γ point, dipole correction) then relaxed it for up to 12 steps, towards 0.12 eV/Å. Atoms tagged 0 stayed where the potentials put them, and those tagged 2 moved as one body. The undoped stacks' and crystalline oxides' values were calculated beforehand in the DFT code, with the same PAW files. A threshold shift is the vacuum step of a blank, which is the same stack with a layer of HfO₂, less this stack's.", "check_against_measurements": "This method missed its check: for six elements, differences between mean shifts were 0.32 V off, where 0.25 was allowed and predicting no change gives 0.44. That supports a large change's direction, and not its size. The other quantities are unchecked. No measured shift was compared for Be. Measured with Ti alone, in other stacks: about +0.25 V for 1 nm of its oxide (Maeng et al., Applied Physics Letters 96, 082905, 2010).", "limits": "There is no silicon channel, gate metal or fixed charge, and the layer was put at the interface by hand. The potentials have no explicit long-range electrostatics. PET-MAD's energies favour large dipoles more than r²SCAN's do, so it probably exaggerates differences between layers. The slab's free faces can set its gap. The melt's height is fixed by an assumed volume for each oxide, which the added thickness mostly repeats.", "note": "This is one small glass. Its step scatters from glass to glass by 0.6 to 1.2 V, depending on the layer, so only the mean of many is a prediction. A state's shares are as the DFT code divides it among the atoms, and another division would give other shares.", "zero_of_the_shifts": "The blank only adds HfO₂ to HfO₂, which should shift nothing, yet its vacuum step lies 0.26 ± 0.05 V from that of the stack with no layer, for an unknown cause. So the zero of these shifts is unsure by about that much, and those from the blank were mostly more negative than the measured ones. This layer's mean shift is negative from the blank and positive from the stack with no layer, so the calculation doesn't show which way it moves a threshold.", "threshold_shift_of_all_cells_V": {"mean": -0.066, "standard_error": 0.066, "cells": 126, "mean_from_the_stack_with_no_layer": 0.199}, "r2SCAN": {"vacuum_step_hafnia_less_silica_eV": -0.601, "slab_gap_eV": 3.119, "highest_filled_state_shares": {"O": 0.93, "Si": 0.0, "Hf": 0.07, "Ti": 0.01, "Be": 0.0}, "lowest_empty_state_shares": {"O": 0.2, "Si": 0.01, "Hf": 0.04, "Ti": 0.76, "Be": 0.0}, "threshold_shift_V": -0.406, "largest_force_left_eV_per_angstrom": 0.206, "dopants": {"Be": {"effective_coordination_number": 2.94, "oxygen_bond_angstrom": 1.548, "share_of_its_oxygens_on_Si": 0.5, "share_of_its_oxygens_on_Hf": 0.67}, "Ti": {"effective_coordination_number": 4.3, "oxygen_bond_angstrom": 1.862, "share_of_its_oxygens_on_Si": 0.44, "share_of_its_oxygens_on_Hf": 0.64}}, "Si_O_Si_bridges": 40, "oxygens_on_one_Si": 16, "O_O_bonds": 0}, "structure_from_the_learned_potentials": {"cell_angstrom": [10.5, 10.5, 29.0], "elements": "O Si O Si O O O O O O Si O Si O O O O Si O Si O O O Si O O Si O O O O Si Si Si O O Si O Si O O O O O O O Si Si Si O Si O Si Si O Si O O O O Si O Si Si O O O O O O Si O O Hf O O Hf Hf Hf Hf O Hf O O Hf O Hf Hf Hf Hf O Hf O O O Hf O O Hf Hf O O O O O O O O O O O Hf Hf O O O O O Hf O Hf Hf O Hf Hf O O O Hf O O O O O O O Hf O O O O O O O O O Ti O O O Ti O Ti Ti Ti O O O Be O Be O O O Ti O", "tags": "0111001110100100101001000110011000001110001100011101000001111011111110112112122221121222211112211221122221221212112122212112111222211211111212111111111111111111111111", "positions_angstrom": [[3.092, 1.121, 7.834], [0.561, 5.636, 13.931], [2.378, 8.199, 11.411], [6.92, 7.244, 15.65], [2.183, 6.984, 6.043], [3.866, 6.94, 8.083], [1.596, 2.185, 9.834], [8.184, 8.181, 15.917], [6.17, 0.307, 11.632], [9.058, 6.115, 8.752], [2.881, 9.632, 10.888], [5.565, 9.463, 7.676], [1.804, 0.98, 8.799], [0.77, 4.561, 9.457], [3.583, 2.873, 6.02], [0.832, 9.074, 6.681], [8.384, 1.05, 10.496], [8.568, 6.41, 7.242], [1.946, 10.13, 9.673], [7.041, 9.083, 8.237], [3.903, 4.361, 8.317], [0.278, 6.672, 10.814], [1.005, 6.893, 8.354], [4.42, 4.039, 6.803], [9.868, 6.897, 6.352], [7.339, 6.001, 14.74], [5.848, 9.373, 10.945], [9.535, 0.22, 5.673], [8.294, 2.97, 8.302], [9.057, 7.925, 13.211], [4.382, 9.515, 10.3], [8.001, 0.454, 6.206], [0.483, 0.132, 6.408], [3.167, 1.306, 6.229], [6.786, 10.088, 5.468], [8.024, 4.979, 6.619], [4.48, 4.804, 14.129], [3.086, 3.43, 19.086], [7.38, 0.93, 14.534], [7.524, 7.674, 7.484], [7.779, 2.079, 6.027], [0.487, 0.898, 7.855], [6.967, 8.979, 9.827], [7.209, 1.892, 15.848], [7.997, 10.326, 7.735], [5.934, 3.531, 7.009], [3.774, 6.914, 6.439], [8.366, 2.596, 9.879], [0.747, 3.342, 10.544], [2.828, 0.094, 12.174], [7.532, 3.424, 6.951], [5.394, 5.903, 9.924], [3.947, 5.738, 9.19], [5.308, 9.598, 6.079], [4.627, 8.132, 5.727], [0.841, 7.464, 6.83], [4.285, 0.281, 5.661], [6.996, 2.928, 10.788], [5.86, 8.137, 11.977], [1.702, 6.152, 12.894], [7.23, 1.494, 11.604], [4.343, 5.45, 5.975], [0.08, 6.019, 9.337], [1.834, 6.711, 11.38], [9.636, 3.208, 10.654], [9.029, 3.802, 15.302], [1.782, 1.67, 14.178], [2.843, 5.867, 10.402], [9.667, 5.312, 13.154], [1.712, 0.873, 5.596], [1.912, 3.145, 13.583], [5.789, 3.85, 14.6], [3.728, 3.108, 21.525], [4.126, 7.679, 16.289], [1.37, 1.361, 19.975], [8.928, 8.355, 23.48], [7.828, 4.339, 13.921], [10.225, 3.104, 23.108], [2.314, 8.356, 22.007], [4.977, 3.104, 23.11], [6.448, 10.104, 21.718], [5.23, 2.871, 19.783], [5.122, 4.811, 19.54], [8.977, 6.603, 21.522], [4.105, 9.528, 19.279], [8.928, 1.357, 23.48], [10.225, 6.603, 23.108], [10.226, 10.103, 23.109], [7.562, 1.354, 22.004], [10.369, 4.211, 16.713], [2.107, 10.405, 17.979], [2.812, 1.759, 17.847], [4.221, 1.121, 19.269], [8.977, 10.103, 21.522], [3.679, 8.357, 23.483], [6.019, 6.578, 19.113], [9.545, 0.253, 18.628], [3.678, 4.861, 23.484], [2.312, 4.857, 22.008], [8.654, 8.999, 17.793], [3.973, 3.854, 16.69], [0.869, 4.854, 23.53], [3.678, 1.357, 23.482], [8.928, 4.856, 23.481], [1.2, 6.606, 21.719], [10.457, 8.011, 18.829], [8.978, 3.104, 21.522], [6.122, 8.353, 23.528], [0.804, 9.438, 13.984], [6.45, 3.104, 21.719], [0.313, 4.784, 19.85], [4.976, 10.103, 23.109], [7.748, 1.561, 18.032], [4.579, 9.19, 17.452], [6.121, 1.354, 23.531], [7.619, 5.74, 12.055], [1.199, 3.104, 21.721], [1.2, 10.106, 21.72], [7.563, 4.854, 22.004], [7.07, 1.654, 19.905], [2.312, 1.356, 22.008], [9.367, 6.202, 19.46], [6.273, 6.793, 17.065], [7.562, 8.355, 22.005], [0.832, 9.921, 19.354], [5.412, 8.252, 19.963], [4.066, 1.389, 16.286], [3.728, 10.106, 21.524], [4.976, 6.604, 23.108], [6.448, 6.604, 21.717], [3.728, 6.607, 21.524], [7.676, 5.189, 19.863], [4.028, 6.574, 18.097], [0.87, 8.355, 23.532], [3.427, 3.653, 13.683], [7.195, 10.251, 17.59], [0.072, 2.89, 19.58], [10.304, 8.913, 16.478], [8.699, 0.02, 14.545], [0.87, 1.354, 23.532], [2.365, 8.655, 19.922], [6.121, 4.853, 23.53], [3.632, 9.388, 14.699], [1.582, 5.394, 17.319], [9.552, 5.873, 17.484], [7.894, 7.724, 19.194], [0.656, 7.286, 16.931], [4.011, 5.953, 15.116], [5.749, 8.132, 14.967], [1.004, 2.742, 17.644], [5.978, 6.344, 11.595], [9.142, 3.121, 18.157], [3.26, 4.925, 17.961], [9.617, 8.911, 14.584], [5.303, 2.634, 16.151], [2.198, 7.925, 16.609], [0.236, 6.576, 15.183], [4.949, 5.464, 12.716], [8.86, 6.554, 12.602], [7.587, 1.989, 13.16], [5.178, 9.526, 14.561], [1.324, 3.428, 12.063], [5.975, 0.252, 14.306], [1.067, 4.194, 14.586], [2.296, 10.371, 13.913], [6.013, 2.742, 17.873]]}, "structure_after_r2SCAN": {"cell_angstrom": [10.5, 10.5, 29.0], "elements": "O Si O Si O O O O O O Si O Si O O O O Si O Si O O O Si O O Si O O O O Si Si Si O O Si O Si O O O O O O O Si Si Si O Si O Si Si O Si O O O O Si O Si Si O O O O O O Si O O Hf O O Hf Hf Hf Hf O Hf O O Hf O Hf Hf Hf Hf O Hf O O O Hf O O Hf Hf O O O O O O O O O O O Hf Hf O O O O O Hf O Hf Hf O Hf Hf O O O Hf O O O O O O O Hf O O O O O O O O O Ti O O O Ti O Ti Ti Ti O O O Be O Be O O O Ti O", "tags": "0111001110100100101001000110011000001110001100011101000001111011111110112112122221121222211112211221122221221212112122212112111222211211111212111111111111111111111111", "positions_angstrom": [[3.092, 1.121, 7.834], [0.589, 5.575, 13.796], [2.343, 8.192, 11.391], [7.101, 7.047, 15.533], [2.183, 6.984, 6.043], [3.866, 6.94, 8.083], [1.662, 2.228, 9.774], [8.287, 8.104, 15.714], [5.974, 0.401, 11.423], [9.058, 6.115, 8.752], [2.862, 9.611, 10.867], [5.565, 9.463, 7.676], [1.804, 0.98, 8.799], [0.709, 4.545, 9.454], [3.583, 2.873, 6.02], [0.832, 9.074, 6.681], [8.272, 0.996, 10.358], [8.568, 6.41, 7.242], [1.892, 10.149, 9.697], [7.041, 9.083, 8.237], [3.903, 4.361, 8.317], [0.272, 6.677, 10.795], [1.005, 6.893, 8.354], [4.42, 4.039, 6.803], [9.868, 6.897, 6.352], [7.564, 5.754, 14.723], [5.761, 9.388, 10.874], [9.535, 0.22, 5.673], [8.294, 2.97, 8.302], [9.157, 7.877, 13.049], [4.314, 9.407, 10.179], [8.001, 0.454, 6.206], [0.483, 0.132, 6.408], [3.167, 1.306, 6.229], [6.786, 10.088, 5.468], [8.024, 4.979, 6.619], [4.521, 4.645, 14.083], [3.469, 3.504, 18.582], [7.58, 0.658, 14.331], [7.524, 7.674, 7.484], [7.779, 2.079, 6.027], [0.487, 0.898, 7.855], [6.932, 8.949, 9.824], [7.3, 1.616, 15.624], [7.997, 10.326, 7.735], [5.934, 3.531, 7.009], [3.774, 6.914, 6.439], [8.358, 2.567, 9.858], [0.749, 3.307, 10.515], [2.945, 0.066, 12.155], [7.532, 3.424, 6.951], [5.361, 5.93, 9.976], [3.947, 5.738, 9.19], [5.308, 9.598, 6.079], [4.627, 8.132, 5.727], [0.841, 7.464, 6.83], [4.285, 0.281, 5.661], [7.03, 2.965, 10.804], [5.794, 8.24, 12.008], [1.771, 6.066, 12.808], [7.162, 1.453, 11.495], [4.343, 5.45, 5.975], [0.072, 6.02, 9.331], [1.833, 6.702, 11.333], [9.658, 3.075, 10.638], [9.126, 3.531, 15.061], [1.918, 1.617, 14.171], [2.808, 5.846, 10.348], [9.713, 5.22, 12.996], [1.712, 0.873, 5.596], [1.962, 3.073, 13.515], [5.862, 3.692, 14.368], [3.84, 2.968, 21.238], [4.272, 7.593, 16.157], [1.548, 1.188, 19.614], [9.041, 8.214, 23.193], [7.927, 4.162, 13.741], [10.338, 2.963, 22.821], [2.426, 8.216, 21.72], [5.09, 2.964, 22.823], [6.561, 9.964, 21.431], [5.326, 2.834, 19.512], [5.434, 4.727, 19.767], [9.09, 6.463, 21.235], [4.354, 9.472, 19.154], [9.04, 1.216, 23.193], [10.338, 6.463, 22.821], [10.339, 9.963, 22.822], [7.675, 1.214, 21.717], [10.375, 4.018, 16.543], [2.085, 10.455, 17.292], [3.006, 1.708, 17.468], [4.287, 1.043, 18.961], [9.09, 9.963, 21.236], [3.792, 8.217, 23.196], [6.171, 6.402, 19.028], [9.602, 0.14, 18.351], [3.791, 4.72, 23.197], [2.425, 4.717, 21.721], [8.684, 8.859, 17.642], [3.781, 3.283, 16.17], [0.982, 4.714, 23.243], [3.791, 1.217, 23.196], [9.041, 4.715, 23.194], [1.313, 6.466, 21.432], [10.61, 7.837, 18.587], [9.091, 2.964, 21.235], [6.234, 8.213, 23.241], [1.034, 9.332, 13.901], [6.563, 2.963, 21.432], [0.454, 4.606, 19.561], [5.089, 9.963, 22.822], [7.816, 1.399, 17.799], [4.677, 9.038, 17.306], [6.234, 1.214, 23.244], [7.593, 5.762, 11.993], [1.312, 2.964, 21.434], [1.312, 9.966, 21.433], [7.676, 4.714, 21.718], [7.112, 1.515, 19.623], [2.425, 1.215, 21.722], [9.561, 6.079, 19.236], [6.484, 6.71, 16.977], [7.675, 8.214, 21.718], [1.022, 9.819, 18.73], [5.558, 8.114, 19.798], [4.403, 0.97, 16.032], [3.84, 9.965, 21.238], [5.089, 6.463, 22.821], [6.561, 6.463, 21.431], [3.841, 6.467, 21.237], [7.889, 5.059, 19.562], [4.218, 6.231, 17.861], [0.983, 8.214, 23.245], [3.466, 3.626, 13.4], [7.208, 10.074, 17.465], [0.193, 2.703, 19.344], [10.42, 8.842, 16.381], [9.001, -0.064, 14.406], [0.983, 1.213, 23.245], [2.533, 8.688, 19.533], [6.234, 4.713, 23.243], [3.844, 9.138, 14.471], [1.567, 5.272, 16.943], [9.621, 5.754, 17.229], [8.044, 7.643, 19.129], [0.731, 7.151, 16.735], [4.024, 5.572, 15.317], [5.858, 7.75, 14.752], [1.141, 2.687, 17.463], [5.955, 6.414, 11.644], [9.225, 2.94, 17.934], [3.314, 4.808, 17.228], [9.818, 8.771, 14.446], [5.439, 2.345, 15.869], [2.324, 7.733, 16.477], [0.256, 6.667, 14.915], [4.933, 5.637, 12.848], [8.889, 6.494, 12.511], [7.659, 1.795, 13.032], [5.391, 9.12, 14.153], [1.293, 3.334, 12.035], [6.318, -0.215, 14.003], [1.122, 4.159, 14.49], [2.497, 10.286, 13.924], [6.099, 2.709, 17.57]]}, "run_times": ["melt and quench of 2 cells with the learned potential PET-MAD, 64 runs (166 atoms): 2,324 to 5,666 s each on 4 vCPUs (AMD EPYC, Intel Xeon).", "r²SCAN relaxation, 128 runs (166 atoms): 115 to 806 s each on 16 vCPUs (AMD EPYC, Intel Xeon).", "HSE06 single point, 4 runs (166 atoms): 637 to 804 s each on 16 vCPUs (AMD EPYC, Intel Xeon)."]}